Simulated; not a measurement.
{"formula": "Cs3BiV2O8", "space_group": "P-3m1", "property": "refractive index and optical absorption", "method": {"name": "r²SCAN by independent particles, moved to HSE06's gap, without excitons, local fields, phonons or spin–orbit coupling", "program": "dft", "known_error": "In our tests on 54 crystals with direct gaps over 1.2 eV, it missed the refractive index measured below the gap by 3% on average, while Abbe numbers were about a quarter too high, and absorption near the edge was often only half the measured."}, "notes": ["The onsets share the error of HSE06's gap. In our tests on 35 oxides of early transition metals to which it gave over 4 eV, HSE06's gap was always wider than the measured one, mostly an edge of absorption, by 1.0 eV on average.", "The remaining notes are on the crystal's structure and ground state.", "With spin–orbit coupling a gap in r²SCAN is usually too narrow, so it needn't be nearer the real one than the gap without."], "caution": "Some of these results are doubtful; see the notes after them.", "values": {"refractive_index_at_long_wavelengths": 1.96, "electronic_permittivity": 3.83, "refractive_index_at_589_nm": 2.02, "refractive_index_at_589_nm_by_polarisation": {"across c": 2.02, "along c": 2.01}, "birefringence_at_long_wavelengths": 0.005, "birefringence_at_589_nm": 0.012, "abbe_number": 23, "onset_of_direct_absorption_at_1_per_μm_eV": 4.77, "onset_above_band_gap_eV": 0.04, "onset_of_direct_absorption_at_10_per_μm_eV": 4.77, "direct_absorption_at_589_nm_per_μm": 0, "efficiency_of_an_ideal_solar_cell_0.5_μm_thick_by_direct_absorption_percent": 0.0}, "structure": {"cell": {"a": 6.184, "c": 8.299}, "sites": [["Cs", "1a", 0, 0, 0], ["Cs", "2d", "1/3", "2/3", 0.2815], ["Bi", "1b", 0, 0, 0.5], ["V", "2d", "1/3", "2/3", 0.7301], ["O", "2d", "1/3", "2/3", 0.9293], ["O", "6i", 0.1794, 0.8206, 0.6634]], "relaxed_in": "r²SCAN", "starting_structure": "a calculated one from the Alexandria database"}, "ground_state": {"method": "r²SCAN", "program": "dft", "energy_above_hull_meV_per_atom": 0, "magnetic_order": "none"}, "notes_on_the_results": {"notes": ["Every transition is moved up by 0.93 eV, which makes the least direct gap 4.77 eV, as in HSE06. The band gap in HSE06 is 4.73 eV, and without phonons nothing is absorbed between the two.", "The transition across r²SCAN's least direct gap, at H, is allowed: its Kane energy 2|p|²/m is 2.43 eV, as a mean over polarisations (3.7 across c and 0.00 along c). That is summed over the 2 transitions within about 0.03 eV of the lowest.", "The polarisations' onsets lie close together: their spread, from where one reaches 1 per μm to where all do, is 0.02 eV.", "Up to 12 eV, the mean ε₂, smoothed by 0.1 eV, has 7 peaks, of which the lowest in energy and the most prominent are 4.7 at 4.9 eV, 5.1 at 5.6 eV, 5.7 at 6.2 eV and 4.5 at 8.2 eV.", "Spin–orbit coupling, which is left out, narrows the least direct gap by 0.67 eV, and may move the onsets by as much.", "The remaining notes are on the crystal's structure and ground state.", "Without spin–orbit coupling, a wide gap in r²SCAN of an oxide of Bi is typically within about 10% of the measured edge of absorption."]}, "run_times": {"this_property": ["HSE06 single point with band energies (14 atoms, 18 k-points, bands at 4 k-points): 17 s on 16 vCPUs (AMD EPYC).", "r²SCAN single point with independent-particle optics (14 atoms, 72 k-points, 122 bands, k·p interpolation between the k-points): 75 s on 4 vCPUs (Intel Xeon).", "r²SCAN single point with independent-particle optics (14 atoms, 72 k-points, 1 k-point for the optics, 39 empty bands): 20 s on 4 vCPUs (Intel Xeon).", "Together these used 11 vCPU-minutes."]}}